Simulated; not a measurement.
{"formula": "Na2TbMoO4(PO4)", "space_group": "Ibca", "property": "orbital make-up of the electronic states", "method": {"name": "r²SCAN, with Löwdin's projections of the states", "program": "our DFT code", "known_error": "In our tests on 61 crystals, our DFT code and VASP agreed within 0.05 eV on a centre and 1 point on a share nine times in ten, but another choice of orbitals often changes a share by 10 to 60% of itself, and typically moves a centre by 0.1 eV, or by 0.3 for an early metal's d and 0.7 for a metal's p."}, "notes": ["Our DFT code projects the states on free atoms' orbitals, made orthogonal by Löwdin's method, and our own script averages over energy, so counts and shares are approximate.", "A shell's centre is the mean energy of the middle 80% of its filled states, over all its element's atoms, and its marks are the means around their 10% and 90% points. Its count includes its share of the bonds, so a formally empty shell has one too.", "What a shell has below the lowest energy that is counted, as in the 2s bands of N, O and F, is left out, so its count can be short.", "Energies are from the valence-band top, and states are counted down to −12 eV. A shell may have gaps between its marks, so its centre is a mean and needn't be a level. Weight in a distant band can pull a mark far out, and the centre too.", "The shares of the highest filled and the lowest empty state are means over any states that are degenerate with them. Those within 0.3 eV can differ, since a flatter band nearby can outweigh that state.", "The rest of the states lies in shells that aren't named, such as most elements' outer s, or in no orbital, as between the atoms. Most metals' empty p shells aren't projected on, so their neighbours' counts and shares take in part of that weight.", "The d shell of Tb is wide enough to take in part of the neighbours' states, so its weight in the filled states can be too high.", "The remaining notes are on the crystal's structure and ground state.", "Tb is calculated as trivalent, with its 4f electrons held in the core, so their moment and levels are left out. Its PAW file is pslibrary's, regenerated with an added f projector that was set by agreement with VASP.", "Tb's filled 4f level can really lie above the anions' bands, and narrow the gap greatly.", "The gap in r²SCAN is usually too narrow, unless a real 4f level lies inside it."], "values": {"filled_shells": {"Tb 5d": {"electrons_per_atom": 1.2, "centre_eV": -2.89, "lower_mark_eV": -5.4, "upper_mark_eV": -0.8}, "Mo 4d": {"electrons_per_atom": 3.4, "centre_eV": -3.22, "lower_mark_eV": -3.7, "upper_mark_eV": -2.6}, "P 3p": {"electrons_per_atom": 1.0, "centre_eV": -4.67, "lower_mark_eV": -5.2, "upper_mark_eV": -3.1}, "O 2p": {"electrons_per_atom": 4.9, "centre_eV": -1.84, "lower_mark_eV": -4.5, "upper_mark_eV": -0.2}}, "shares_within_0.3_eV_of_the_valence_band_top_percent": {"O 2p": 98, "the rest": 1}, "shares_within_0.3_eV_of_the_conduction_band_bottom_percent": {"Mo 4d": 55, "O 2p": 33, "Tb 5d": 3, "the rest": 8}, "shares_of_the_highest_filled_state_percent": {"O 2p": 99, "the rest": 1}, "shares_of_the_lowest_empty_state_percent": {"Mo 4d": 54, "O 2p": 30, "Tb 5d": 3, "the rest": 14}}, "structure": {"cell": {"a": 6.921, "b": 12.119, "c": 17.91}, "sites": [["Na", "16f", 0.0096, 0.0498, 0.154], ["Tb", "8d", 0.25, 0.3209, 0], ["Mo", "8e", 0, 0.25, 0.3205], ["P", "8d", 0.25, 0.0684, 0], ["O", "16f", 0.0365, 0.1301, 0.7673], ["O", "16f", 0.0757, 0.1471, 0.0077], ["O", "16f", 0.2077, 0.2282, 0.3774], ["O", "16f", 0.238, 0.0072, 0.5687]], "relaxed_in": "r²SCAN", "starting_structure": "a calculated one from the Materials Project"}, "ground_state": {"method": "r²SCAN", "program": "our DFT code", "energy_above_hull_meV_per_atom": 23, "magnetic_order_without_4f_moments": "none"}, "run_times": {"this_property": ["Our DFT code, r²SCAN single point with density of states (52 atoms, 4×4×4 k-mesh, 9×9×9 k-mesh for the density of states): 5.5 min on 16 vCPUs (Intel Xeon)."]}}